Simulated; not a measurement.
{"formula": "Co(H2PO2)Cl·H2O", "space_group": "Pbca", "property": "Bader charges", "method": {"name": "r²SCAN+U+rVV10 (U = 2.3 eV on Co), with Bader's analysis of the density", "program": "our DFT code", "known_error": "In our tests on over 100 crystals, our DFT code's and VASP's mean charges of an element differed by 0.01 e in the median, and by about 0.3 e at most, in perchlorates, where our DFT code's match a calculation with all the electrons."}, "notes": ["Sites are numbered by element in the order of the structure's list, and are given only where an element's atoms differ by 0.05 e or more.", "A Bader charge is not an oxidation state: in a salt it's usually smaller, and in an alloy it also counts how the atoms share the space.", "Our own script averages the atoms' charges, and gives any maximum of the density on a bond between two like atoms of a non-metal or metalloid to those atoms.", "The remaining notes are on the crystal's structure and ground state.", "In our tests on oxides, the gap in r²SCAN with a U missed measured ones by 0.5 eV on average, and was about as often too wide as too narrow.", "r²SCAN+U+rVV10 can choose the wrong magnetic order, or give one to a crystal that really has none."], "caution": "The crystal's structure or ground state is in some doubt; see the notes after the results.", "structure": {"cell": {"a": 7.392, "b": 12.852, "c": 9.408}, "sites": [["Co", "8c", 0.1164, 0, 0.145], ["H", "8c", 0.0707, 0.5885, 0.0775], ["H", "8c", 0.1364, 0.7154, 0.284], ["H", "8c", 0.1989, 0.5902, 0.9407], ["H", "8c", 0.202, 0.2265, 0.4854], ["P", "8c", 0.2262, 0.656, 0.387], ["O", "8c", 0.0835, 0.5891, 0.4619], ["O", "8c", 0.118, 0.0958, 0.3205], ["O", "8c", 0.1965, 0.594, 0.0438], ["Cl", "8c", 0.1235, 0.1042, 0.7355]], "relaxed_in": "r²SCAN+U+rVV10 (U = 2.3 eV on Co)", "starting_structure": "a measured one from the Crystallography Open Database"}, "values": {"mean_charges_e": {"Co": 1.42, "H": 0.04, "P": 3.41, "O": -1.43, "Cl": -0.71}, "charges_of_unlike_sites_e": {"H1": 0.65, "H2": -0.55, "H3": 0.61, "H4": -0.55, "O1": -1.51, "O2": -1.52, "O3": -1.25}, "mean_basin_volumes_Å3": {"Co": 9.7, "H": 5.7, "P": 4.9, "O": 15.3, "Cl": 28.3}}, "ground_state": {"method": "r²SCAN+U+rVV10", "program": "our DFT code", "energy_above_hull_meV_per_atom": 15, "magnetic_order": "antiferromagnetic"}, "notes_on_the_results": {"notes": ["The remaining notes are on the crystal's structure and ground state.", "The lowest calculated mixture of competing phases rests on the fitted energy of Co, with which that metal's compounds are usually off by 0.1 eV for each of its atoms, and seldom by over 0.3. Alloys and other metal-rich compounds of Co are left out in r²SCAN+U+rVV10, and one of them might lower the mixture."]}, "run_times": {"this_property": ["Our DFT code, r²SCAN+U+rVV10 single point with Bader charges (80 atoms, 48 k-points, spin-polarised): 4.0 min on 16 vCPUs (AMD EPYC)."]}}